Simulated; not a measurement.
{"property": "XPS core-level shifts at a defect", "host": "α-quartz SiO₂", "formula": "SiO2", "space_group": "P3_221", "defect": "N on a site of O next to an interstitial Na", "symbol": "N_O–Na_i(0)", "charge": 0, "series": ["Core-level shifts of Na in α-quartz SiO₂", "Core-level shifts of N in α-quartz SiO₂", "Core-level shifts of the host's atoms around a guest on a site of O next to an interstitial Na in α-quartz SiO₂"], "method": "Every value is calculated by DFT, and not measured, in the plane-wave PAW program VASP 6.6.1. The cell has 144 sites, on a lattice from r²SCAN in our DFT code, with one mean-value k-point, a cutoff of 410 eV, a finer grid for the density than usual and the PAW files N, Na_pv, O and Si_GW. The start is the lowest state of this charge in an earlier search of many sites, shapes and spins, in r²SCAN and HSE06. Its relaxation is in the meta-GGA r²SCAN, as a closed shell. That state's bonds, charges and core levels are used to choose at most three atoms, within 5.5 Å of the defect. On that structure, r²SCAN, the screened hybrid HSE06 and the GGA PBEsol give each one's binding energy as the difference of two total energies (ΔSCF), without and with a whole core hole. Its electron leaves the cell, the valence electrons relax, and the atoms and the other core electrons are held. The hole has no spin, and there is no spin–orbit coupling. Such an energy holds a constant of the PAW file, so only its shift is given, from a reference in the same supercell. Our own code aligns each cell with the perfect one by its far atoms' core levels, and takes out the potential of a charged defect's images, as Kumagai and Oba's point charges (Phys. Rev. B 89, 195205) in the crystal's calculated static permittivity. Bader charges are from critic2, with the smooth valence density summed in the whole density's basins, so they can differ from all-electron ones. The warm-ups start from neutral atoms' density, which in a charged cell draws a harmless warning from VASP's mixer (BRMIX).", "definitions": "A positive shift is to a higher binding energy. It's that between two peaks of one sample, with one Fermi level, in the limit of few defects. A defect that moves the Fermi level also moves all the peaks together, which isn't counted. A charged defect's own potential is counted, with no screening by free carriers or by a nearby defect of the other sign. The initial-state part is from the Kohn–Sham core level in the ground state, and the screening part is the rest, which is negative where the electrons screen the hole better than at the reference. The final state is the one that an SCF with a closed shell reached, and there are no satellites, widths or intensities. Few atoms lie beside a dilute defect, so a shift doesn't show that its peak could be seen. A small v is a vacancy.", "lab_check": "This method missed its lab check, whose mark was a mean miss of 25%. On 36 shifts of a host's atom with one or two known bonds changed, r²SCAN's mean miss was 0.63 eV, or 56% of the measured shifts' mean size (59% in HSE06 and 52% in PBEsol). Of the 34 that were measured at 0.3 eV or more, it gave 33 the right sign and 1 almost no shift, but it gave the smaller shift of Si–H in silicon the wrong sign. All are lines of O, C, Si, Ge or As, so no metal's line was checked, and none was measured at a lone defect in a bulk crystal. They are of the same bond at a surface, at an interface or in a film, where its strain, screening and charge differ. Our shift was too large in 13 of the 14 where our defect was charged (mostly O–H), and too small in 15 of the 22 where it was neutral. On 6 shifts between two forms of a guest, mostly in heavily doped or implanted samples, r²SCAN's mean miss was 2.55 eV (89%), with every sign right. Most of that miss is from two shifts in SiO₂ between forms of opposite charge, which it made about 2.5 times too large.", "known_error": "In our tests in r²SCAN, a cell about twice as large moved 35 shifts at 16 charged defects by a mean 0.02 eV (1.5% of their mean size) and at most 0.08, and 12 shifts at 6 neutral ones by a mean 0.04 eV (6%) and at most 0.15, at a deep defect in silicon. A cutoff of 600 eV with harder PAW files for the light elements moved 20 shifts by a mean 0.01 eV (0.7%). Like atoms' core levels in the perfect cells differ by up to 0.04 eV, and mostly by under 0.01, so a shift of under 0.1 eV means little. Searching 61 defects again, with three times the random moves, found a lower state at 7 of their 183 stable charges (4%).", "notes": ["In our tests on a few gas molecules, the frozen core of this PAW file for Si made Si 2p shifts about 10% larger than all-electron ΔSCF's in PySCF with bonds to F or Cl, and about 20% with bonds to O."], "lines": [{"line": "Na 1s", "atom": "Na1", "which": "the defect's own Na", "neighbours_in_r²SCAN": "5 O at 2.19 to 2.64 Å, 1 N at 2.32 Å and 3 Si at 2.79 to 2.82 Å", "Bader_charge_in_r²SCAN_e": 0.86, "against": "the line of Na_i(+1) in the same crystal", "shift_eV": {"r²SCAN": -1.58, "HSE06": -1.59, "PBEsol": -1.54}, "agreement_between_methods": "The three methods agree on the sign. They span 0.05 eV, or 3% of their mean size.", "parts_in_r²SCAN_eV": {"initial_state": -1.42, "screening": -0.16}, "alignment_and_images_included_in_r²SCAN_eV": -0.74, "reference_sites_in_r²SCAN": [{"neighbours": "6 O at 2.17 to 2.47 Å and 2 Si at 2.80 to 2.81 Å", "Bader_charge_e": 0.87}]}, {"line": "N 1s", "atom": "N2", "which": "the defect's own N", "neighbours_in_r²SCAN": "2 Si at 1.63 Å and 1 Na at 2.32 Å", "Bader_charge_in_r²SCAN_e": -2.27, "against": "the line of N_O(-1) in the same crystal", "shift_eV": {"r²SCAN": 1.3, "HSE06": 1.31, "PBEsol": 1.27}, "agreement_between_methods": "The three methods agree on the sign. They span 0.04 eV, or 3% of their mean size.", "parts_in_r²SCAN_eV": {"initial_state": 1.28, "screening": 0.02}, "alignment_and_images_included_in_r²SCAN_eV": 0.79, "reference_sites_in_r²SCAN": [{"neighbours": "2 Si at 1.62 Å", "Bader_charge_e": -2.25}]}, {"line": "Si 2p", "atom": "Si4", "which": "the Si whose bonds the defect changes most, or one of several such, which is on or near a site of its own, 1.6 Å from the nearest part of the defect", "neighbours_in_r²SCAN": "1 N at 1.63 Å and 3 O at 1.65 Å", "Bader_charge_in_r²SCAN_e": 3.21, "against": "the line of Si in the perfect crystal", "shift_eV": {"r²SCAN": -1.4, "HSE06": -1.4, "PBEsol": -1.33}, "agreement_between_methods": "The three methods agree on the sign. They span 0.07 eV, or 5% of their mean size.", "parts_in_r²SCAN_eV": {"initial_state": -1.17, "screening": -0.23}, "alignment_and_images_included_in_r²SCAN_eV": 0.05, "reference_sites_in_r²SCAN": [{"neighbours": "4 O at 1.61 to 1.62 Å", "Bader_charge_e": 3.26}]}], "structure_in_r²SCAN": {"shape": "One Na lies between the sites, with 5 O at 2.19 to 2.64 Å, 1 N at 2.32 Å and 3 Si at 2.79 to 2.82 Å. One N lies on a 2-fold site of O, with 2 Si at 1.63 Å and 1 Na at 2.32 Å. Those two atoms are 2.32 Å apart.", "largest_force_eV_per_Å": 0.03, "triplet_above_the_closed_shell_at_this_structure_and_k_point_eV": 5.72, "nearest_and_most_shifted_atoms": {"columns": "atom, x, y and z (Å from the defect's middle), Bader charge (e), and initial-state shift (eV; N 1s, Na 1s, O 1s and Si 2p) from its own site in the perfect crystal, or for one of the defect's own atoms from its reference", "rows": ["Na1 -0.183 -0.787 -0.833 +0.86 -1.42", "N2 0.183 0.787 0.833 -2.27 +1.28", "Si3 1.272 1.495 -0.151 +3.21 -1.03", "Si4 -1.255 1.073 1.546 +3.21 -1.17", "O5 -2.136 -1.778 -0.762 -1.64 +0.55", "O6 1.554 0.438 -1.431 -1.65 -0.16", "O7 -0.056 -2.761 0.449 -1.64 +0.53", "O8 1.278 -1.916 -2.534 -1.64 +0.44", "O9 -1.797 -0.316 -2.868 -1.64 +0.49", "O10 -1.919 -0.322 2.123 -1.64 -0.54", "O11 -2.371 1.645 0.474 -1.64 -0.61", "O12 2.744 1.758 0.501 -1.63 -0.44", "O13 0.826 2.890 -0.880 -1.63 -0.44", "O14 -1.294 2.125 2.814 -1.64 -0.50", "Si15 -1.543 -3.140 -0.099 +3.25 +0.35", "Si16 2.378 -0.812 -2.017 +3.25 +0.07"]}, "references": {"N_O(-1)": "One N lies on a 2-fold site of O, with 2 Si at 1.62 Å.", "Na_i(+1)": "One Na lies between the sites, with 6 O at 2.17 to 2.47 Å and 2 Si at 2.80 to 2.81 Å."}, "primitive_cell_Å": ["4.9192 0.0000 0.0000", "-2.4596 4.2602 0.0000", "0.0000 0.0000 5.4160"], "supercell_matrix": [[-2, 1, 0], [-2, -3, 0], [2, 1, 2]], "nearest_image_Å": 13}, "run_times": ["r²SCAN relaxation in VASP, with core levels and a triplet's single point, 3 runs (144 to 145 atoms): 633 to 1,785 s each on 16 vCPUs (AMD EPYC).", "r²SCAN relaxation of the perfect cell in VASP, with core levels (144 atoms): 308 s on 16 vCPUs (AMD EPYC).", "r²SCAN single point in VASP, and its Bader charges in critic2, 4 runs (144 to 145 atoms): 315 to 456 s each on 16 vCPUs (AMD EPYC).", "r²SCAN single points without a core hole and with each, in VASP, from a semilocal warm-up, 5 runs (144 to 145 atoms): 286 to 868 s each on 16 vCPUs (AMD EPYC).", "HSE06 single point without a core hole, in VASP, from a semilocal warm-up, 4 runs (144 to 145 atoms): 593 to 692 s each on 16 vCPUs (AMD EPYC, Intel Xeon).", "HSE06 single point with a core hole, in VASP, from a semilocal warm-up, 7 runs (144 to 145 atoms): 591 to 1,145 s each on 16 vCPUs (AMD EPYC).", "PBEsol single points without a core hole and with each, in VASP, from a semilocal warm-up, 5 runs (144 to 145 atoms): 142 to 305 s each on 16 vCPUs (AMD EPYC).", "PBEsol single point without a core hole, in VASP, from a semilocal warm-up (144 atoms): 79 s on 16 vCPUs (Intel Xeon)."]}